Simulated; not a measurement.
{"formula": "FrMnAtO6", "space_group": "P312", "property": "band gap", "method": {"name": "HSE06, without phonons or spin–orbit coupling, but for the values that name the coupling", "program": "dft", "known_error": "In our tests on 44 magnetic insulators of 3d metals, HSE06 missed the measured gap, mostly an edge of absorption, by 0.7 eV on average, and was usually too wide."}, "notes": ["Whether the gap is direct is judged in the zone of the magnetic cell, which is twice as large as the crystal's primitive cell and folds its bands.", "Excitations within a partly filled d shell can absorb light far below this gap.", "That is with the moments along c, and is only an estimate, since a magnet's band edges may be other states in the two methods.", "The remaining notes are on the crystal's structure and ground state.", "Nearly all the compounds of At and Fr from which the hull is built are copies of like elements' compounds, so a missing competing phase is likelier than usual.", "Spin–orbit coupling, left out unless a result names it, is strong in At. In our r²SCAN tests it raised four astatides' formation energies by 0.2 eV per At atom, lowered KAtF₄'s by as much, and narrowed the astatides' gaps by up to 0.9 eV.", "r²SCAN+U can choose the wrong magnetic order, or give one to a crystal that really has none."], "structure": {"cell": {"a": 5.198, "c": 7.025}, "sites": [["Fr", "1a", 0, 0, 0], ["Mn", "1d", "1/3", "2/3", 0.5], ["At", "1f", "2/3", "1/3", 0.5], ["O", "6l", 0.3756, -0.0146, 0.6572]], "relaxed_in": "r²SCAN+U (U = 1.7 eV on Mn)", "starting_structure": "a guess, made by putting other elements into another crystal's structure, with its cell estimated from like compounds, by learned potentials and a fit to DFT's volumes"}, "values": {"band_gap_eV": 2.57, "gap_type": "indirect", "least_direct_gap_eV": 2.61, "band_gap_with_spin_orbit_eV": 2.58, "sizes_of_the_largest_moments_within_atomic_spheres_μB": {"Mn": 2.61}}, "ground_state": {"method": "r²SCAN+U", "program": "dft", "energy_above_hull_meV_per_atom": 102, "band_gap_eV": 1.53, "band_gap_with_spin_orbit_eV": 1.54, "magnetic_order": "antiferromagnetic"}, "notes_on_the_results": {"notes": ["The gap with spin–orbit coupling is HSE06's, plus the 0.01 eV that the coupling adds to the gap in r²SCAN+U on this structure."]}, "run_times": {"this_property": ["HSE06 single point with band energies (18 atoms, 24 k-points, bands at 5 k-points, spin-polarised): 54 s on 32 vCPUs (AMD EPYC)."]}}